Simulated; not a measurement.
{"formula": "Fe3Ni2Rh3", "space_group": "Immm", "property": "electric field gradients and quadrupole couplings", "method": {"name": "r²SCAN", "program": "our DFT code", "known_error": "In our tests on 74 crystals, none a known magnet or with a U, 83 quadrupole couplings lay typically 10% from the measured ones, but small ones can be far off, and in four salts with nearly degenerate d orbitals Fe's Mössbauer splittings were mostly 1.6 to 3 times too large."}, "notes": ["The gradients are for atoms at rest. Vzz is the tensor's principal value of largest size. A coupling is the size of eQVzz/h, for the isotope's tabulated quadrupole moment Q (Stone, IAEA, INDC(NDS)-0833, 2021). A site's number counts its element's sites in the structure's order.", "The gradient at Ni is less sure than the known error says. In our repeats of gradients over 0.3 × 10²¹ V/m² that passed our other checks, our DFT code's and VASP's sizes differed by over a quarter at 17 of 48 sites of Ni and 12 of 44 of Ir, against 4% of all others.", "The gradients are those of the magnetic state, whose order, uneven filling of the orbitals or slight distortion can give a site a gradient or an asymmetry that the structure's symmetry forbids. Where it makes a site's atoms differ, the largest is given. An NQR line leaves out the hyperfine field of that order, which would split it.", "The remaining notes are on the crystal's structure and ground state.", "r²SCAN puts the magnetic metals Cr, Fe and Co too low in energy beside many of their compounds, so one that has been made can seem unstable, most of all where that element is among its competing phases.", "r²SCAN can give a metal moments that are too large, or that the real one lacks, and can choose the wrong order."], "caution": "Some of these results are doubtful; see the notes after them.", "values": {"sites": {"Fe1": {"Vzz_1e21_V_per_m2": -1.13, "asymmetry": 0.25}, "Fe2": {"Vzz_1e21_V_per_m2": -1.33, "asymmetry": 0.88}, "Ni": {"Vzz_1e21_V_per_m2": 1.97, "asymmetry": 0.04, "Vzz_axis": "along b", "isotope": "61Ni", "quadrupole_coupling_size_MHz": 7.72, "highest_NQR_line_MHz": 3.86}, "Rh1": {"Vzz_1e21_V_per_m2": 2.62, "asymmetry": 0.55}, "Rh2": {"Vzz_1e21_V_per_m2": -1.72, "asymmetry": 0.4}}}, "structure": {"cell": {"a": 3.052, "b": 4.107, "c": 16.224}, "sites": [["Fe", "2a", 0, 0, 0], ["Fe", "4j", 0.5, 0, 0.3669], ["Ni", "4i", 0, 0, 0.2565], ["Rh", "2c", 0.5, 0.5, 0], ["Rh", "4j", 0.5, 0, 0.1276]], "relaxed_in": "r²SCAN", "starting_structure": "a calculated one from the Alexandria database"}, "ground_state": {"method": "r²SCAN", "program": "our DFT code", "energy_above_hull_meV_per_atom": 38, "magnetic_order": "ferromagnetic"}, "notes_on_the_results": {"notes": ["By Löwdin's projections, Ni's d orbitals hold 8.79 electrons, and dxy + dx²−y² − (dxz + dyz)/2 − dz² is +0.05, with z along the axis of Vzz. These counts move charge from anions to cations, so they compare only between sites with like neighbours, and to about 0.03 electron. A positive imbalance makes Vzz more positive, but uneven p orbitals, which aren't counted, often outweigh it.", "At Fe1, Fe2, Rh1 and Rh2, a coarser mesh of k-points may change the gradient by up to a quarter, or by 0.04 × 10²¹ V/m² where it is small.", "Where the asymmetry is near 1, Vzz's sign and axis say little.", "The remaining notes are on the crystal's structure and ground state.", "The crystal's relaxation moved far from the starting structure.", "The ground state leaves out spin–orbit coupling, which is strong on Rh, and can change or remove the moments, and with them the order and any gap."]}, "run_times": {"this_property": ["Our DFT code, r²SCAN single point with electric field gradients, 2 runs (8 atoms, spin-polarised): 1.8 min (2,160 k-points) and 2.7 min (4,096 k-points) on 16 vCPUs (AMD EPYC).", "Our DFT code, r²SCAN single point (8 atoms, 960 k-points, spin-polarised): 55 s on 16 vCPUs (AMD EPYC).", "Together these used 87 vCPU-minutes."]}}